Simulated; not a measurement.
{"series": "In on Mg in MgZnO₂", "what_changes": "the dopant's concentration, and with it the shape of its ordered array", "about": "These values are gathered from the members' own records, and the series may have further members that aren't given here. A pair of members is compared in the methods that have both. The methods disagree on it if two put it in opposite orders, each by more than any stated margin, and it's otherwise too close to tell if one is within that margin. Signs are counted likewise. A percentage is null where the mean size is within the margin. Agreement between methods doesn't show that they're right.", "quantities": [{"quantity": "free electrons for each dopant, with holes negative", "methods_and_checks": ["Plane-wave PAW calculations in VASP 6.6.1 (our patched build) of ordered supercells with the undoped lattice, on r²SCAN's structures (with rVV10 in a layered host), with no spin–orbit coupling. Our own script unfolds their bands onto the host's."], "members": [{"member": "3.12% of the Mg sites (6.6×10²⁰ cm⁻³)", "note": "In TASK it mixes so much with the band that its mass is rough.", "r²SCAN": 1.0, "TASK": 1.0, "LAK": 1.0}, {"member": "6.25% of the Mg sites (1.3×10²¹ cm⁻³)", "note": "In HSE06, r²SCAN, TASK and LAK its effect on the Fermi level is uncertain. In TASK it mixes so much with the band that its mass is rough.", "HSE06": 1.0, "r²SCAN": 1.0, "TASK": 1.0, "LAK": 1.0}, {"member": "12.5% of the Mg sites (2.6×10²¹ cm⁻³)", "note": "In HSE06, r²SCAN, TASK and LAK its effect on the Fermi level is uncertain. In HSE06, r²SCAN and TASK it mixes so much with the band that its mass is rough.", "HSE06": 1.0, "r²SCAN": 1.0, "TASK": 1.0, "LAK": 1.0}], "agreement": {"margin": 0.15, "all methods": {"on_each_member's_sign": {"agree": 3, "disagree": 0}, "on_each_pair's_order": {"agree": 0, "disagree": 0, "too_close_to_tell": 3}}, "TASK against r²SCAN": {"on_each_member's_sign": {"agree": 3, "disagree": 0}, "on_each_pair's_order": {"agree": 0, "disagree": 0, "too_close_to_tell": 3}, "mean_difference": 0.0, "mean_absolute_difference_as_percent_of_the_mean_size": 0.0, "mean_absolute_difference_in_changes_between_members_as_percent_of_their_mean_size": null}, "LAK against r²SCAN": {"on_each_member's_sign": {"agree": 3, "disagree": 0}, "on_each_pair's_order": {"agree": 0, "disagree": 0, "too_close_to_tell": 3}, "mean_difference": 0.0, "mean_absolute_difference_as_percent_of_the_mean_size": 0.0, "mean_absolute_difference_in_changes_between_members_as_percent_of_their_mean_size": null}, "HSE06 against r²SCAN": {"on_each_member's_sign": {"agree": 2, "disagree": 0}, "on_each_pair's_order": {"agree": 0, "disagree": 0, "too_close_to_tell": 1}, "mean_difference": 0.0, "mean_absolute_difference_as_percent_of_the_mean_size": 0.0, "mean_absolute_difference_in_changes_between_members_as_percent_of_their_mean_size": null}}}, {"quantity": "the change in the gap between the host's band edges, at the undoped lattice, in eV", "methods_and_checks": ["Plane-wave PAW calculations in VASP 6.6.1 (our patched build) of ordered supercells with the undoped lattice, on r²SCAN's structures (with rVV10 in a layered host), with no spin–orbit coupling. Our own script unfolds their bands onto the host's. None of these functionals has the carriers' dynamical screening, which narrows a real doped crystal's gap, and only the hybrid has part of their exchange. The gap's narrowing by carriers missed our check: for Si in β-Ga₂O₃ and Zn in GaAs, HSE06 gave only about 12% of that inferred from measurements, and the meta-GGAs about 5%. For 11 isovalent dopants in tetrahedral hosts and In₂O₃, HSE06's change of gap, with the lattice free, always had the measured sign, and a median error of 0.02 eV, or 18% (15 to 34% in the meta-GGAs). It missed our check on the differences between one host's dopants. The array's shape matters. For 147 dopants in two shapes of cell, scaled to one concentration, r²SCAN's change of gap differed by a median of 0.012 eV (28% of it), and for one in ten by over 0.04 eV, or more than its own size. The edges are the host's own, at Γ and at Γ, and each is the mean of any states that the dopant splits, at one k-point of the cell. Its own states, a split-off one or another valley may lie further into the gap."], "members": [{"member": "3.12% of the Mg sites (6.6×10²⁰ cm⁻³)", "note": "In TASK it mixes so much with the band that its mass is rough.", "r²SCAN": -0.162, "TASK": -0.252, "LAK": -0.156}, {"member": "6.25% of the Mg sites (1.3×10²¹ cm⁻³)", "note": "In HSE06, r²SCAN, TASK and LAK its effect on the Fermi level is uncertain. In TASK it mixes so much with the band that its mass is rough.", "HSE06": -0.395, "r²SCAN": -0.258, "TASK": -0.401, "LAK": -0.244}, {"member": "12.5% of the Mg sites (2.6×10²¹ cm⁻³)", "note": "In HSE06, r²SCAN, TASK and LAK its effect on the Fermi level is uncertain. In HSE06, r²SCAN and TASK it mixes so much with the band that its mass is rough.", "HSE06": -0.677, "r²SCAN": -0.438, "TASK": -0.674, "LAK": -0.413}], "agreement": {"margin": 0.01, "all methods": {"on_each_member's_sign": {"agree": 3, "disagree": 0}, "on_each_pair's_order": {"agree": 3, "disagree": 0}}, "TASK against r²SCAN": {"on_each_member's_sign": {"agree": 3, "disagree": 0}, "on_each_pair's_order": {"agree": 3, "disagree": 0}, "mean_difference": -0.156, "mean_absolute_difference_as_percent_of_the_mean_size": 54.7, "mean_absolute_difference_in_changes_between_members_as_percent_of_their_mean_size": 52.9}, "LAK against r²SCAN": {"on_each_member's_sign": {"agree": 3, "disagree": 0}, "on_each_pair's_order": {"agree": 3, "disagree": 0}, "mean_difference": 0.015, "mean_absolute_difference_as_percent_of_the_mean_size": 5.2, "mean_absolute_difference_in_changes_between_members_as_percent_of_their_mean_size": 6.9}, "HSE06 against r²SCAN": {"on_each_member's_sign": {"agree": 2, "disagree": 0}, "on_each_pair's_order": {"agree": 1, "disagree": 0}, "mean_difference": -0.188, "mean_absolute_difference_as_percent_of_the_mean_size": 54.0, "mean_absolute_difference_in_changes_between_members_as_percent_of_their_mean_size": 56.7}}}, {"quantity": "the change in the gap once the lattice is free, in eV", "methods_and_checks": ["Plane-wave PAW calculations in VASP 6.6.1 (our patched build) of ordered supercells with the undoped lattice, on r²SCAN's structures (with rVV10 in a layered host), with no spin–orbit coupling. Our own script unfolds their bands onto the host's. None of these functionals has the carriers' dynamical screening, which narrows a real doped crystal's gap, and only the hybrid has part of their exchange. The gap's narrowing by carriers missed our check: for Si in β-Ga₂O₃ and Zn in GaAs, HSE06 gave only about 12% of that inferred from measurements, and the meta-GGAs about 5%. For 11 isovalent dopants in tetrahedral hosts and In₂O₃, HSE06's change of gap, with the lattice free, always had the measured sign, and a median error of 0.02 eV, or 18% (15 to 34% in the meta-GGAs). It missed our check on the differences between one host's dopants. The array's shape matters. For 147 dopants in two shapes of cell, scaled to one concentration, r²SCAN's change of gap differed by a median of 0.012 eV (28% of it), and for one in ten by over 0.04 eV, or more than its own size. The edges are the host's own, at Γ and at Γ, and each is the mean of any states that the dopant splits, at one k-point of the cell. Its own states, a split-off one or another valley may lie further into the gap. To that is added the undoped host's change of gap, in r²SCAN, under the strain that would free the doped cell."], "members": [{"member": "3.12% of the Mg sites (6.6×10²⁰ cm⁻³)", "note": "In TASK it mixes so much with the band that its mass is rough.", "r²SCAN": -0.186, "TASK": -0.276, "LAK": -0.18}, {"member": "6.25% of the Mg sites (1.3×10²¹ cm⁻³)", "note": "In HSE06, r²SCAN, TASK and LAK its effect on the Fermi level is uncertain. In TASK it mixes so much with the band that its mass is rough.", "HSE06": -0.443, "r²SCAN": -0.306, "TASK": -0.448, "LAK": -0.292}, {"member": "12.5% of the Mg sites (2.6×10²¹ cm⁻³)", "note": "In HSE06, r²SCAN, TASK and LAK its effect on the Fermi level is uncertain. In HSE06, r²SCAN and TASK it mixes so much with the band that its mass is rough.", "HSE06": -0.772, "r²SCAN": -0.534, "TASK": -0.77, "LAK": -0.508}], "agreement": {"margin": 0.01, "all methods": {"on_each_member's_sign": {"agree": 3, "disagree": 0}, "on_each_pair's_order": {"agree": 3, "disagree": 0}}, "TASK against r²SCAN": {"on_each_member's_sign": {"agree": 3, "disagree": 0}, "on_each_pair's_order": {"agree": 3, "disagree": 0}, "mean_difference": -0.156, "mean_absolute_difference_as_percent_of_the_mean_size": 45.6, "mean_absolute_difference_in_changes_between_members_as_percent_of_their_mean_size": 42.0}, "LAK against r²SCAN": {"on_each_member's_sign": {"agree": 3, "disagree": 0}, "on_each_pair's_order": {"agree": 3, "disagree": 0}, "mean_difference": 0.0153, "mean_absolute_difference_as_percent_of_the_mean_size": 4.5, "mean_absolute_difference_in_changes_between_members_as_percent_of_their_mean_size": 5.7}, "HSE06 against r²SCAN": {"on_each_member's_sign": {"agree": 2, "disagree": 0}, "on_each_pair's_order": {"agree": 1, "disagree": 0}, "mean_difference": -0.188, "mean_absolute_difference_as_percent_of_the_mean_size": 44.6, "mean_absolute_difference_in_changes_between_members_as_percent_of_their_mean_size": 44.3}}}, {"quantity": "the Fermi level's depth into the conduction band, in eV", "methods_and_checks": ["Plane-wave PAW calculations in VASP 6.6.1 (our patched build) of ordered supercells with the undoped lattice, on r²SCAN's structures (with rVV10 in a layered host), with no spin–orbit coupling. Our own script unfolds their bands onto the host's. The rise of the absorption edge, or of the Fermi level over the valence edge, missed our check: for 10 donors in oxides and GaN, HSE06's was always above the measured one, by a median of 0.24 eV, or 82%, and the meta-GGAs' by 0.23 to 0.29 eV. It had the right order in 39 of the 41 pairs of one lab's samples that differ by over 0.05 eV. Between two shapes of cell, for 120 donors and acceptors in r²SCAN, the dopant's effect on the Fermi level differed by a median of 0.006 eV (2% of its depth), and for one in ten by over 0.04 eV (9%). Its effect on the mass differed by under 4% of the mass for nine in ten."], "members": [{"member": "3.12% of the Mg sites (6.6×10²⁰ cm⁻³)", "note": "In TASK it mixes so much with the band that its mass is rough.", "r²SCAN": 0.675, "TASK": 0.557, "LAK": 0.663}, {"member": "6.25% of the Mg sites (1.3×10²¹ cm⁻³)", "note": "In HSE06, r²SCAN, TASK and LAK its effect on the Fermi level is uncertain. In TASK it mixes so much with the band that its mass is rough.", "HSE06": 1.001, "r²SCAN": 0.976, "TASK": 0.832, "LAK": 0.964}, {"member": "12.5% of the Mg sites (2.6×10²¹ cm⁻³)", "note": "In HSE06, r²SCAN, TASK and LAK its effect on the Fermi level is uncertain. In HSE06, r²SCAN and TASK it mixes so much with the band that its mass is rough.", "HSE06": 1.491, "r²SCAN": 1.401, "TASK": 1.242, "LAK": 1.389}], "agreement": {"margin": 0.03, "all methods": {"on_each_member's_sign": {"agree": 3, "disagree": 0}, "on_each_pair's_order": {"agree": 3, "disagree": 0}}, "TASK against r²SCAN": {"on_each_member's_sign": {"agree": 3, "disagree": 0}, "on_each_pair's_order": {"agree": 3, "disagree": 0}, "mean_difference": -0.14, "mean_absolute_difference_as_percent_of_the_mean_size": 13.8, "mean_absolute_difference_in_changes_between_members_as_percent_of_their_mean_size": 5.6}, "LAK against r²SCAN": {"on_each_member's_sign": {"agree": 3, "disagree": 0}, "on_each_pair's_order": {"agree": 3, "disagree": 0}, "mean_difference": -0.012, "mean_absolute_difference_as_percent_of_the_mean_size": 1.2, "mean_absolute_difference_in_changes_between_members_as_percent_of_their_mean_size": 0.0}, "HSE06 against r²SCAN": {"on_each_member's_sign": {"agree": 2, "disagree": 0}, "on_each_pair's_order": {"agree": 1, "disagree": 0}, "mean_difference": 0.0575, "mean_absolute_difference_as_percent_of_the_mean_size": 4.8, "mean_absolute_difference_in_changes_between_members_as_percent_of_their_mean_size": 15.3}}}, {"quantity": "the electrons' optical mass, in free electron masses", "methods_and_checks": ["Plane-wave PAW calculations in VASP 6.6.1 (our patched build) of ordered supercells with the undoped lattice, on r²SCAN's structures (with rVV10 in a layered host), with no spin–orbit coupling. Our own script unfolds their bands onto the host's. The masses missed our check against measured plasma energies: for 10 pairs of host and dopant, HSE06's median error was 32%, and the meta-GGAs' 19 to 34%. In HSE06, Mo in In₂O₃ got no mass, and counts as a miss. P in Ge was within 1%, Sn in In₂O₃ about 10% too light, C in GaAs 45% too heavy, and Nb in SrTiO₃ 65% too light. Two labs' masses for Al in ZnO themselves differ by a factor of 1.8. Between two shapes of cell, for 120 donors and acceptors in r²SCAN, the dopant's effect on the Fermi level differed by a median of 0.006 eV (2% of its depth), and for one in ten by over 0.04 eV (9%). Its effect on the mass differed by under 4% of the mass for nine in ten."], "members": [{"member": "3.12% of the Mg sites (6.6×10²⁰ cm⁻³)", "note": "In TASK it mixes so much with the band that its mass is rough.", "r²SCAN": 0.469, "TASK": 0.517, "LAK": 0.471}, {"member": "6.25% of the Mg sites (1.3×10²¹ cm⁻³)", "note": "In HSE06, r²SCAN, TASK and LAK its effect on the Fermi level is uncertain. In TASK it mixes so much with the band that its mass is rough.", "HSE06": 0.509, "r²SCAN": 0.547, "TASK": 0.577, "LAK": 0.544}, {"member": "12.5% of the Mg sites (2.6×10²¹ cm⁻³)", "note": "In HSE06, r²SCAN, TASK and LAK its effect on the Fermi level is uncertain. In HSE06, r²SCAN and TASK it mixes so much with the band that its mass is rough.", "HSE06": 0.605, "r²SCAN": 0.671, "TASK": 0.695, "LAK": 0.663}], "agreement": {"margin": 0.05, "all methods": {"on_each_member's_sign": {"agree": 3, "disagree": 0}, "on_each_pair's_order": {"agree": 3, "disagree": 0}}, "TASK against r²SCAN": {"on_each_member's_sign": {"agree": 3, "disagree": 0}, "on_each_pair's_order": {"agree": 3, "disagree": 0}, "mean_difference": 0.034, "mean_absolute_difference_as_percent_of_the_mean_size": 6.0, "mean_absolute_difference_in_changes_between_members_as_percent_of_their_mean_size": 11.9}, "LAK against r²SCAN": {"on_each_member's_sign": {"agree": 3, "disagree": 0}, "on_each_pair's_order": {"agree": 3, "disagree": 0}, "mean_difference": -0.003, "mean_absolute_difference_as_percent_of_the_mean_size": 0.8, "mean_absolute_difference_in_changes_between_members_as_percent_of_their_mean_size": 5.0}, "HSE06 against r²SCAN": {"on_each_member's_sign": {"agree": 2, "disagree": 0}, "on_each_pair's_order": {"agree": 1, "disagree": 0}, "mean_difference": -0.052, "mean_absolute_difference_as_percent_of_the_mean_size": 8.5, "mean_absolute_difference_in_changes_between_members_as_percent_of_their_mean_size": 22.6}}}, {"quantity": "the electrons' optical mass over that of the undoped host's rigid bands with as many, less one, in %", "methods_and_checks": ["Plane-wave PAW calculations in VASP 6.6.1 (our patched build) of ordered supercells with the undoped lattice, on r²SCAN's structures (with rVV10 in a layered host), with no spin–orbit coupling. Our own script unfolds their bands onto the host's. Between two shapes of cell, for 120 donors and acceptors in r²SCAN, the dopant's effect on the Fermi level differed by a median of 0.006 eV (2% of its depth), and for one in ten by over 0.04 eV (9%). Its effect on the mass differed by under 4% of the mass for nine in ten."], "members": [{"member": "3.12% of the Mg sites (6.6×10²⁰ cm⁻³)", "note": "In TASK it mixes so much with the band that its mass is rough.", "r²SCAN": 7.0, "TASK": 13.0, "LAK": 7.0}, {"member": "6.25% of the Mg sites (1.3×10²¹ cm⁻³)", "note": "In HSE06, r²SCAN, TASK and LAK its effect on the Fermi level is uncertain. In TASK it mixes so much with the band that its mass is rough.", "HSE06": 4.0, "r²SCAN": 8.0, "TASK": 12.0, "LAK": 8.0}, {"member": "12.5% of the Mg sites (2.6×10²¹ cm⁻³)", "note": "In HSE06, r²SCAN, TASK and LAK its effect on the Fermi level is uncertain. In HSE06, r²SCAN and TASK it mixes so much with the band that its mass is rough.", "HSE06": 5.0, "r²SCAN": 12.0, "TASK": 16.0, "LAK": 11.0}], "agreement": {"margin": 8.0, "all methods": {"on_each_member's_sign": {"agree": 0, "disagree": 0, "too_close_to_tell": 3}, "on_each_pair's_order": {"agree": 0, "disagree": 0, "too_close_to_tell": 3}}, "TASK against r²SCAN": {"on_each_member's_sign": {"agree": 1, "disagree": 0, "too_close_to_tell": 2}, "on_each_pair's_order": {"agree": 0, "disagree": 0, "too_close_to_tell": 3}, "mean_difference": 4.67, "mean_absolute_difference_as_percent_of_the_mean_size": 51.9, "mean_absolute_difference_in_changes_between_members_as_percent_of_their_mean_size": null}, "LAK against r²SCAN": {"on_each_member's_sign": {"agree": 1, "disagree": 0, "too_close_to_tell": 2}, "on_each_pair's_order": {"agree": 0, "disagree": 0, "too_close_to_tell": 3}, "mean_difference": -0.333, "mean_absolute_difference_as_percent_of_the_mean_size": 3.7, "mean_absolute_difference_in_changes_between_members_as_percent_of_their_mean_size": null}, "HSE06 against r²SCAN": {"on_each_member's_sign": {"agree": 0, "disagree": 0, "too_close_to_tell": 2}, "on_each_pair's_order": {"agree": 0, "disagree": 0, "too_close_to_tell": 1}, "mean_difference": -5.5, "mean_absolute_difference_as_percent_of_the_mean_size": 55.0, "mean_absolute_difference_in_changes_between_members_as_percent_of_their_mean_size": null}}}, {"quantity": "the rise of the vertical absorption edge with electrons, at the undoped lattice, in eV", "methods_and_checks": ["Plane-wave PAW calculations in VASP 6.6.1 (our patched build) of ordered supercells with the undoped lattice, on r²SCAN's structures (with rVV10 in a layered host), with no spin–orbit coupling. Our own script unfolds their bands onto the host's. None of these functionals has the carriers' dynamical screening, which narrows a real doped crystal's gap, and only the hybrid has part of their exchange. The rise of the absorption edge, or of the Fermi level over the valence edge, missed our check: for 10 donors in oxides and GaN, HSE06's was always above the measured one, by a median of 0.24 eV, or 82%, and the meta-GGAs' by 0.23 to 0.29 eV. It had the right order in 39 of the 41 pairs of one lab's samples that differ by over 0.05 eV."], "members": [{"member": "3.12% of the Mg sites (6.6×10²⁰ cm⁻³)", "note": "In TASK it mixes so much with the band that its mass is rough.", "r²SCAN": 0.518, "TASK": 0.309, "LAK": 0.51}, {"member": "6.25% of the Mg sites (1.3×10²¹ cm⁻³)", "note": "In HSE06, r²SCAN, TASK and LAK its effect on the Fermi level is uncertain. In TASK it mixes so much with the band that its mass is rough.", "HSE06": 0.619, "r²SCAN": 0.728, "TASK": 0.439, "LAK": 0.727}, {"member": "12.5% of the Mg sites (2.6×10²¹ cm⁻³)", "note": "In HSE06, r²SCAN, TASK and LAK its effect on the Fermi level is uncertain. In HSE06, r²SCAN and TASK it mixes so much with the band that its mass is rough.", "HSE06": 0.834, "r²SCAN": 0.978, "TASK": 0.582, "LAK": 0.989}], "agreement": {"margin": 0.03, "all methods": {"on_each_member's_sign": {"agree": 3, "disagree": 0}, "on_each_pair's_order": {"agree": 3, "disagree": 0}}, "TASK against r²SCAN": {"on_each_member's_sign": {"agree": 3, "disagree": 0}, "on_each_pair's_order": {"agree": 3, "disagree": 0}, "mean_difference": -0.298, "mean_absolute_difference_as_percent_of_the_mean_size": 40.2, "mean_absolute_difference_in_changes_between_members_as_percent_of_their_mean_size": 40.7}, "LAK against r²SCAN": {"on_each_member's_sign": {"agree": 3, "disagree": 0}, "on_each_pair's_order": {"agree": 3, "disagree": 0}, "mean_difference": 0.000667, "mean_absolute_difference_as_percent_of_the_mean_size": 0.9, "mean_absolute_difference_in_changes_between_members_as_percent_of_their_mean_size": 4.1}, "HSE06 against r²SCAN": {"on_each_member's_sign": {"agree": 2, "disagree": 0}, "on_each_pair's_order": {"agree": 1, "disagree": 0}, "mean_difference": -0.127, "mean_absolute_difference_as_percent_of_the_mean_size": 14.8, "mean_absolute_difference_in_changes_between_members_as_percent_of_their_mean_size": 14.0}}}, {"quantity": "the lattice's mean linear strain over the dopants' density, in Å³", "methods_and_checks": ["r²SCAN in VASP 6.6.1 (our patched build): the stress of an ordered supercell, relaxed at the undoped lattice, over the host's stiffness. Against measured lattices, for 17 dopants in Si, Ge, diamond, GaAs, GaSb and two oxides, the median error in the strain over the dopants' density was 0.25 Å³, or 9%, with every sign right, which passed our check. In those oxides, Nb's in SrTiO₃ was 1% too large, and Sn's in In₂O₃ 37% too small. It has no layered host."], "members": [{"member": "3.12% of the Mg sites (6.6×10²⁰ cm⁻³)", "note": "In TASK it mixes so much with the band that its mass is rough.", "r²SCAN": 3.75}, {"member": "6.25% of the Mg sites (1.3×10²¹ cm⁻³)", "note": "In HSE06, r²SCAN, TASK and LAK its effect on the Fermi level is uncertain. In TASK it mixes so much with the band that its mass is rough.", "r²SCAN": 3.63}, {"member": "12.5% of the Mg sites (2.6×10²¹ cm⁻³)", "note": "In HSE06, r²SCAN, TASK and LAK its effect on the Fermi level is uncertain. In HSE06, r²SCAN and TASK it mixes so much with the band that its mass is rough.", "r²SCAN": 3.61}]}]}